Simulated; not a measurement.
{"formula": "Y2In", "space_group": "P6_3/mmc", "property": "surface energy and work function", "of": {"face": "(1 1 -2 0)", "termination": "Y2In, with Y2In at 2.71 Å beneath it as cut"}, "method": {"name": "r²SCAN on a slab", "program": "dft", "known_error": "In our r²SCAN tests on four faces of Fe and Ni, work functions were 0.25 to 1.0 eV too low, and Fe's mean surface energy matched measurement; other magnets' are untested."}, "notes": ["The slab was started in the crystal's magnetic order, and no other was tried at the face.", "The surface stress is rough: in our test on one face of a metal, it went from 0.8 to 1.9 N/m with the mesh and the thickness.", "The moments are sizes, for each element's outermost atoms, however deep those lie. Each is within a sphere whose radius is about 0.4 of its atom's shortest bond, so a change in that bond at the face changes the value by that alone.", "The cut breaks 19.1 Y–In (3.08 to 3.63 Å) and 12.7 Y–Y (3.54 to 3.56 Å) bonds per nm², for the two new faces together.", "The slab is bare and stoichiometric. A learned potential (PET-OMat) chose its cut and starting positions, from which r²SCAN relaxed it. A reconstruction may have been missed, and no other thickness was tried.", "The remaining notes are on the crystal's structure and ground state.", "r²SCAN can give a metal moments that are too large, or that the real one lacks, and can choose the wrong order."], "caution": "The crystal's structure or ground state is in some doubt; see the notes after the results.", "structure": {"cell": {"a": 5.399, "c": 6.756}, "sites": [["Y", "2a", 0, 0, 0], ["Y", "2c", "1/3", "2/3", 0.25], ["In", "2d", "1/3", "2/3", 0.75]], "relaxed_in": "r²SCAN", "starting_structure": "a measured one from the Crystallography Open Database", "slab": {"atoms": 48, "thickness_A": 10.8, "surface_cell": {"a": 6.76, "b": 18.64, "gamma": 90.0}}}, "values": {"surface_energy_J_per_m2": 0.95, "work_function_eV": 3.35, "tensile_surface_stress_averaged_over_directions_N_per_m": 1.3, "outer_atoms_move_out_from_slab_middle_A": {"Y": {"least": -0.15, "greatest": 0.33}, "In": -0.09}, "moment_within_spheres_of_topmost_atoms_μB": {"Y": 0.23}, "their_moment_within_spheres_in_the_crystal_μB": {"Y": 0.25}}, "ground_state": {"method": "r²SCAN", "program": "dft", "energy_above_hull_meV_per_atom": 0, "magnetic_order": "antiferromagnetic", "kind_of_order_is_decided_in_this_method": false}, "notes_on_the_results": {"notes": ["The remaining notes are on the crystal's structure and ground state.", "The magnetic order is undecided, since the lowest states are too close to rank with confidence.", "In its magnetic order, a distortion strains the crystal by up to 0.3% and shifts atoms by up to 0.09 Å, which is averaged out in the structure that is given."]}, "run_times": {"this_property": ["The learned potential PET-OMat, first guess at the structure, which DFT may not use (24 atoms): 12 s on 4 vCPUs (Intel Xeon).", "The learned potential PET-OMat, screening and relaxations of candidate slabs, 4 runs: from 43 s (at most 96 atoms, 1 face) to 3.0 min (at most 96 atoms, 8 faces) on 16 vCPUs (AMD EPYC), summing to 7.3 min.", "r²SCAN relaxation in a fixed cell, 3 runs (spin-polarised, cell with vacuum): from 95 s (24 atoms, 42 k-points, 5 steps) to 4.2 min (48 atoms, 12 k-points, 6 steps) on 16 vCPUs (AMD EPYC), summing to 8.3 min.", "r²SCAN single point, 6 runs (spin-polarised): from 65 s (24 atoms, 288 k-points) to 3.1 min (48 atoms, 30 k-points, cell with vacuum) on 16 vCPUs (AMD EPYC), summing to 13 min.", "Together these used 7.6 vCPU-hours.", "These runs were for 3 cuts of its faces together."]}}